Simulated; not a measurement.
{"formula": "Rb2KFeF6", "space_group": "Fm-3m", "property": "magnetocrystalline anisotropy and orbital moments", "method": {"name": "r²SCAN with spin–orbit coupling, by second variation with a local stand-in for r²SCAN's exchange–correlation kernel in the spins' response", "program": "dft", "known_error": "We haven't tested its orbital moments against measurements."}, "notes": ["These values belong to the calculated collinear order, which may well not be the real one, and another order would have others.", "The crystal and its order are cubic, so to second order in the coupling no direction is favoured. The fourth-order constant that is left isn't calculated.", "Orbital moments are means over a site's atoms, within atomic spheres, in second variation, and positive where parallel to the atom's spin.", "The finest k-mesh has 64 points, with 103 empty bands and a smearing of 0.05 eV.", "The remaining notes are on the crystal's structure and ground state.", "In our tests on five chlorides and bromides, the gap in r²SCAN with a U was up to 1.5 eV too narrow. We have tested no fluoride, whose gap may be several eV too narrow.", "r²SCAN+U can choose the wrong magnetic order, or give one to a crystal that really has none."], "caution": "The crystal's structure or ground state is in some doubt; see the notes after the results.", "structure": {"cell": {"a": 8.872}, "sites": [["Rb", "8c", 0.25, 0.25, 0.25], ["K", "4a", 0, 0, 0], ["Fe", "4b", 0.5, 0.5, 0.5], ["F", "24e", 0.2814, 0, 0]], "relaxed_in": "r²SCAN+U (U = 2.5 eV on Fe)", "starting_structure": "a measured one from the Crystallography Open Database"}, "values": {"anisotropy_constant_MJ_per_m3": null, "spin_magnetisation_T": 0.33, "orbital_moments_μB": {"spins along a": {"Fe": 0.008}}}, "ground_state": {"method": "r²SCAN+U", "program": "dft", "energy_above_hull_meV_per_atom": 0, "magnetic_order": "ferromagnetic", "kind_of_order_is_decided_in_this_method": false}, "notes_on_the_results": {"notes": ["Spin–orbit coupling is added to the collinear state by second variation. In r²SCAN the spin moments within atomic spheres are Fe 4.03, F 0.10 μB. This calculation leaves out the U, so its moments and gap differ from the ground state's. Without spin–orbit coupling, and on a rough k-mesh, the gap is about 2.8 eV.", "The remaining notes are on the crystal's structure and ground state.", "The magnetic order is undecided, since the lowest states are too close to rank with confidence.", "The gap depends on the order: in r²SCAN+U and on the same k-points, another state, with opposed spins and no net moment, has a gap that is 0.12 eV wider."]}, "run_times": {"this_property": ["r²SCAN single point with force-theorem magnetic anisotropy (10 atoms, 4×4×4 k-mesh, spin-polarised): 21 s on 4 vCPUs (AMD EPYC)."]}}